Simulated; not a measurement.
{"formula": "MgPdSn", "space_group": "Pnma", "property": "plasma frequency and Fermi velocity", "method": {"name": "r²SCAN", "program": "The DFT code and BoltzTraP2 26.3.1", "known_error": "In our tests on 28 metals, its plasma frequencies missed the measured ones by 13% in the median and were mostly too high, most of all in the magnets Fe and FeSn, at 1.7 and 2.6 times the measured."}, "notes": ["BoltzTraP2 interpolated the bands from 375 irreducible k-points. The sums over the Fermi surface are at 300 K, without spin–orbit coupling. The plasma frequency is Drude's, unscreened. All electrons are taken to have one mean free path λ, which isn't calculated. Correlations that make electrons heavier are left out."], "structure": {"cell": {"a": 6.998, "b": 4.651, "c": 7.434}, "sites": [["Mg", "4c", 0.0248, 0.25, 0.2086], ["Pd", "4c", 0.347, 0.25, 0.958], ["Sn", "4c", 0.2247, 0.25, 0.616]], "relaxed_in": "r²SCAN", "starting_structure": "a calculated one from the Alexandria database"}, "values": {"plasma_frequency_eV": 4.79, "rms_fermi_velocity_1e5_m_per_s": 8.05, "resistivity_times_mean_free_path_1e-16_ohm_m2": 18.2, "lowest_plasma_frequency_eV": 3.86, "highest_plasma_frequency_eV": 5.95, "resistivity_times_mean_free_path_along_best_axis_1e-16_ohm_m2": 12.3, "resistivity_times_mean_free_path_along_worst_axis_1e-16_ohm_m2": 26.1}, "ground_state": {"method": "r²SCAN", "program": "dft", "energy_above_hull_meV_per_atom": 88, "magnetic_order": "none"}, "notes_on_the_results": {"notes": ["The plasma frequency is 5.95 eV along b, 4.30 along c and 3.86 along a, with a root mean square of 4.79. On their own k-mesh, these sums have 0.27 states per eV and atom at the Fermi level.", "The resistivity times λ is 12.3 × 10⁻¹⁶ Ω m² along b, 22.2 along c and 26.1 along a, with a harmonic mean of 18.2.", "The remaining notes are on the crystal's structure and ground state.", "The crystal lies 88 meV per atom above another structure of this formula, one from OQMD in space group F-43m."]}, "run_times": {"this_property": ["r²SCAN single point with band energies, 5 runs (12 atoms, 180 k-points): from 10 s (bands at 69 k-points) to 24 s (bands at 320 k-points) on 16 vCPUs, summing to 95 s.", "BoltzTraP2, band interpolation and Boltzmann transport, 3 runs (12 atoms, 7 bands): from 9 s (156 irreducible k-points) to 10 s (375 irreducible k-points) on 4 vCPUs (AMD EPYC), summing to 29 s.", "Together these used 27 vCPU-minutes."]}}